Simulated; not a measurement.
{"formula": "CaLaNi2Al4", "space_group": "Amm2", "property": "Bader charges", "method": {"name": "r²SCAN, with Bader's analysis of the density", "program": "our DFT code", "known_error": "In our tests on over 100 crystals, our DFT code's and VASP's mean charges of an element differed by 0.01 e in the median, and by about 0.3 e at most, in perchlorates, where our DFT code's match a calculation with all the electrons."}, "notes": ["Sites are numbered by element in the order of the structure's list, and are given only where an element's atoms differ by 0.05 e or more.", "A Bader charge is not an oxidation state: in a salt it's usually smaller, and in an alloy it also counts how the atoms share the space.", "Our own script averages the atoms' charges, and gives any maximum of the density on a bond between two like atoms of a non-metal or metalloid to those atoms.", "Electrons between the atoms, as in an electride, count as an atom's unless the density has a maximum there."], "structure": {"cell": {"a": 7.041, "b": 4.063, "c": 10.819}, "sites": [["Ca", "2a", 0, 0, 0], ["La", "2b", 0.5, 0, 0.0985], ["Ni", "2a", 0, 0, 0.2682], ["Ni", "2b", 0.5, 0, 0.8276], ["Al", "4c", 0.1883, 0, 0.7264], ["Al", "4c", 0.3067, 0, 0.3749]], "relaxed_in": "r²SCAN", "starting_structure": "a calculated one from the Open Quantum Materials Database"}, "values": {"mean_charges_e": {"Ca": 1.35, "La": 1.32, "Ni": -2.91, "Al": 0.79}, "charges_of_unlike_sites_e": {"Ni1": -3.02, "Ni2": -2.81, "Al1": 0.83, "Al2": 0.75}, "mean_basin_volumes_Å3": {"Ca": 14.6, "La": 23.7, "Ni": 27.4, "Al": 15.4}}, "ground_state": {"method": "r²SCAN", "program": "our DFT code", "energy_above_hull_meV_per_atom": 19, "magnetic_order": "none"}, "run_times": {"this_property": ["Our DFT code, r²SCAN single point with Bader charges (8 atoms, 576 k-points): 45 s on 4 vCPUs (AMD EPYC)."]}}